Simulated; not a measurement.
{"formula": "La2TiRh3As4", "space_group": "P-4m2", "property": "Bader charges", "method": {"name": "r²SCAN, with Bader's analysis of the density", "program": "our DFT code", "known_error": "In our tests on over 100 crystals, our DFT code's and VASP's mean charges of an element differed by 0.01 e in the median, and by about 0.3 e at most, in perchlorates, where our DFT code's match a calculation with all the electrons."}, "notes": ["Sites are numbered by element in the order of the structure's list, and are given only where an element's atoms differ by 0.05 e or more.", "A Bader charge is not an oxidation state: in a salt it's usually smaller, and in an alloy it also counts how the atoms share the space.", "Our own script averages the atoms' charges, and gives any maximum of the density on a bond between two like atoms of a non-metal or metalloid to those atoms.", "Electrons between the atoms, as in an electride, count as an atom's unless the density has a maximum there."], "structure": {"cell": {"a": 4.328, "c": 10.211}, "sites": [["La", "2g", 0, 0.5, 0.2663], ["Ti", "1a", 0, 0, 0], ["Rh", "1b", 0.5, 0.5, 0], ["Rh", "2g", 0, 0.5, 0.6123], ["As", "1c", 0.5, 0.5, 0.5], ["As", "1d", 0, 0, 0.5], ["As", "2g", 0, 0.5, 0.8612]], "relaxed_in": "r²SCAN", "starting_structure": "a calculated one from the Alexandria database"}, "values": {"mean_charges_e": {"La": 1.57, "Ti": 1.33, "Rh": -0.64, "As": -0.64}, "charges_of_unlike_sites_e": {"Rh1": -0.72, "Rh2": -0.6, "As1": -0.24, "As2": -0.24, "As3": -1.03}, "mean_basin_volumes_Å3": {"La": 21.3, "Ti": 11.9, "Rh": 19.3, "As": 19.7}}, "ground_state": {"method": "r²SCAN", "program": "our DFT code", "energy_above_hull_meV_per_atom": 104, "magnetic_order": "none"}, "run_times": {"this_property": ["Our DFT code, r²SCAN single point with Bader charges (10 atoms, 486 k-points): 43 s on 4 vCPUs (AMD EPYC)."]}}